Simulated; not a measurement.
{"formula": "ScSe5", "space_group": "Cmcm", "property": "Seebeck coefficient against doping and temperature", "of": {"carriers": "holes"}, "method": {"name": "Boltzmann equation at a constant relaxation time, on HSE06's bands with spin–orbit coupling, as our own script fitted them to its levels and r²SCAN's", "program": "The DFT code and BoltzTraP2 26.3.1", "known_error": "In our tests on five undoped semimetals at 300 K, it had the wrong sign in two, and missed the measured coefficients by 8 to 79 μV/K, while it gave another, Fe₂VAl, a false gap of about 1 eV. In later tests with the DFT code on ScAs and WSi₂, whose bands overlap by over 1 eV, it had the right signs, and missed their small coefficients by up to 7 μV/K. Our only test on a doped crystal whose bands overlap by over 0.1 eV in r²SCAN was Cu₃SbSe₄, which is really a semiconductor, and there it missed measured coefficients by up to 370 μV/K."}, "notes": ["Each mass is that of one parabolic band with as many holes and the same conductivity or Seebeck coefficient. Those are of the holes alone, and count the undoped crystal's own among them. The Seebeck mass is null where no such band was found.", "While one sign of carrier conducts, the coefficient depends on how the relaxation time changes with energy, and not on its length. The second set of values has scattering in proportion to the density of states, which in doped crystals missed measurements by more, nearly always falling short, and sometimes had the wrong sign. Among undoped semimetals it had the measured sign in CoSi, NbP, NbAs, TaAs and ScAs, but on r²SCAN's bands not in Fe₂VAl.", "Doping only moves the Fermi level in the static crystal's bands, which is crude at 10²¹ per cm³. Phonon drag and polarons are left out, and whether the crystal can be so doped or so heated isn't calculated."], "caution": "Some of these results are doubtful; see the notes after them.", "values": {"seebeck_coefficient_microvolt_per_K": null}, "structure": {"cell": {"a": 3.52, "b": 14.296, "c": 12.259}, "sites": [["Sc", "4c", 0, 0.1765, 0.25], ["Se", "4c", 0, 0.82, 0.25], ["Se", "8f", 0, 0.2835, 0.0632], ["Se", "8f", 0, 0.449, 0.6554]], "relaxed_in": "r²SCAN+rVV10", "starting_structure": "a calculated one from the Alexandria database"}, "ground_state": {"method": "r²SCAN+rVV10", "program": "dft", "energy_above_hull_meV_per_atom": 128, "magnetic_order": "none"}, "notes_on_the_results": {"notes": ["The interpolation misses further points by about 14 meV, which is more than our check allows. So the figures are only a guide, and aren't counted as this crystal's values.", "The bands are r²SCAN's, corrected by a fit to HSE06's own levels at 48 k-points. Near the edges the fit misses a point that is left out of it by about 12 meV, on average.", "The bands have an overlap of 1.84 eV, against an overlap of 1.43 eV in r²SCAN with spin–orbit coupling. A narrow gap or an overlap can change much with the method, and these results with it. HSE06 was made self-consistent on a thin k-mesh, which can widen a narrow gap by about 0.05 eV.", "Within 0.3 eV of their top, the valence bands have maxima at Γ (one valley) and at the zone-boundary point k = (0, 0, 0.5) (one valley, 0.07 eV lower). Here k is in the reciprocal axes of the conventional cell. Near the valence band's top the fit misses one of HSE06's own levels by 26 meV, so a valley there may be only the fit's, and the holes' masses and coefficients may be well off. Valleys with a barrier of under 15 meV between them count as one.", "BoltzTraP2 interpolated the bands from 810 k-points that symmetry leaves distinct, and misses further points in and around the overlap by about 14 meV.", "If the real crystal has a gap, even HSE06 may leave it too narrow or closed, since the structure was relaxed without one, which can move the bonds that set it.", "The undoped crystal's own electrons and holes change the coefficient by 10 μV/K or more up to 10²¹ per cm³ at 300 K, up to 10²¹ at 600 K and up to 10²¹ at 900 K, and the second set's often at heavier doping and lower temperature too. Those values hang on the overlap, and on giving electrons and holes the same relaxation time.", "The undoped values hang on the overlap, and the coefficient above all on the assumption that electrons and holes have the same relaxation time.", "The values without an axis are for grains of all orientations side by side. It can conduct under 5% as well along b as it does at best, so the coefficient there is of little use, and a few carriers of the other sign can set it.", "The highest power factor is sought among the dopings of 10¹⁷ to 10²¹ per cm³ that give the coefficient the carriers' own sign, and leave the Fermi level within 0.5 eV of the overlap. At 600 and 900 K it is still rising at one of those limits. At 300, 600 and 900 K its coefficient is under 100 μV/K in size, so the carriers' own conduction of heat would leave a poor thermoelectric."]}, "run_times": {"this_property": ["r²SCAN single point (12 atoms, 40 k-points): 13 s on 4 vCPUs (AMD EPYC).", "r²SCAN single point (12 atoms, 324 k-points): 10 s on 16 vCPUs (AMD EPYC).", "r²SCAN single point with band energies (12 atoms, 180 k-points, bands at 153 k-points): 26 s on 16 vCPUs (AMD EPYC).", "r²SCAN+SOC single point with band energies, 15 runs (12 atoms, 180 k-points): from 26 s (bands at 6 k-points) to 74 s (bands at 84 k-points) on 16 vCPUs, summing to 14 min.", "Gaussian-process model of a hybrid's correction to the bands, 4 runs: 2 s each on 4 vCPUs (AMD EPYC), summing to 8 s.", "HSE06+SOC single point with band energies, 4 runs (12 atoms, 12 k-points, light settings): from 65 s (bands at 9 k-points) to 99 s (bands at 12 k-points) on 32 vCPUs (AMD EPYC), summing to 5.6 min.", "BoltzTraP2, band interpolation and Boltzmann transport (12 atoms, 19 bands, 810 irreducible k-points): 57 s on 4 vCPUs (AMD EPYC).", "BoltzTraP2, band interpolation and search for valleys (12 atoms, 19 bands, 810 irreducible k-points): 38 s on 4 vCPUs (AMD EPYC).", "Together these used 7.0 vCPU-hours."]}}